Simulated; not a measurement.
{"formula": "Ca2Au15In2", "space_group": "R-3m", "property": "electric field gradients and quadrupole couplings", "method": {"name": "r²SCAN", "program": "dft", "known_error": "These runs use's own PAW data, which differ from the ground state's."}, "notes": ["The gradients are for atoms at rest. Vzz is the tensor's principal value of largest size. A coupling is the size of eQVzz/h, for the isotope's tabulated quadrupole moment Q (Stone, IAEA, INDC(NDS)-0833, 2021). A site's number counts its element's sites in the structure's order.", "Spin–orbit coupling is left out, which can move the gradients at and beside Au and In. In our tests it moved some heavy elements' by next to nothing, and Bi's in Bi₂Se₃ by over half."], "caution": "Some of these results are doubtful; see the notes after them.", "values": {"sites": {"Ca": {"Vzz_1e21_V_per_m2": 1.54, "asymmetry": 0.0, "isotope": "43Ca", "quadrupole_coupling_size_MHz": 1.52, "highest_NQR_line_MHz": 0.326}, "Au1": {"Vzz_1e21_V_per_m2": -18.1, "asymmetry": 0.72, "Vzz_axis": "at right angles to c", "isotope": "197Au", "quadrupole_coupling_size_MHz": 239, "highest_NQR_line_MHz": 129}, "Au2": {"Vzz_1e21_V_per_m2": -22.8, "asymmetry": 0.14, "Vzz_axis": "along c", "isotope": "197Au", "quadrupole_coupling_size_MHz": 302, "highest_NQR_line_MHz": 152}, "Au3": {"Vzz_1e21_V_per_m2": -20.7, "asymmetry": 0.59, "Vzz_axis": "at right angles to c", "isotope": "197Au", "quadrupole_coupling_size_MHz": 274, "highest_NQR_line_MHz": 145}, "In": {"Vzz_1e21_V_per_m2": -9.99, "asymmetry": 0.0, "isotope": "115In", "quadrupole_coupling_size_MHz": 187, "highest_NQR_line_MHz": 31.1}}}, "structure": {"cell": {"a": 9.647, "c": 14.201}, "sites": [["Ca", "6c", 0, 0, 0.3546], ["Au", "9d", 0.5, 0, 0.5], ["Au", "18f", 0.3268, 0, 0], ["Au", "18h", 0.1634, 0.8366, 0.4939], ["In", "6c", 0, 0, 0.1009]], "relaxed_in": "r²SCAN", "starting_structure": "a calculated one from the Alexandria database"}, "ground_state": {"method": "r²SCAN", "program": "dft", "energy_above_hull_meV_per_atom": 44, "magnetic_order": "none"}, "notes_on_the_results": {"notes": ["By Löwdin's projections in the DFT code, Au1's d orbitals hold 9.72 electrons, and dxy + dx²−y² − (dxz + dyz)/2 − dz² is +0.02, with z along the axis of Vzz; Au2's d orbitals hold 9.77 electrons, and dxy + dx²−y² − (dxz + dyz)/2 − dz² is +0.03, with z along the axis of Vzz; Au3's d orbitals hold 9.72 electrons, and dxy + dx²−y² − (dxz + dyz)/2 − dz² is +0.03, with z along the axis of Vzz. These counts move charge from anions to cations, so they compare only between sites with like neighbours, and to about 0.03 electron. A positive imbalance makes Vzz more positive, but uneven p orbitals, which aren't counted, often outweigh it.", "The gradient at Au1, Au2 and Au3 is less sure than the known error says. Those of linear gold(I) were 11 to 38% too small, and those of square-planar gold(III) up to 1.9 mm/s off, most of all where the measured one is near zero.", "At Ca and In, a coarser mesh of k-points may change the gradient by up to a quarter, or by 0.04 × 10²¹ V/m² where it is small."]}, "run_times": {"this_property": ["r²SCAN single point with electric field gradients (19 atoms, 9×9×9 k-mesh): 74 s on 16 vCPUs (Intel Xeon).", "r²SCAN single point with electric field gradients on a coarser k-mesh as a check (19 atoms, 256 k-points): 51 s on 4 vCPUs (Intel Xeon).", "r²SCAN single point (19 atoms, 256 k-points): 38 s on 16 vCPUs (Intel Xeon).", "Together these used 33 vCPU-minutes."]}}